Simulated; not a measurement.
{"formula": "C10Cl8", "space_group": "P2_1/c", "property": "point defect", "of": {"defect": "Se on Cl's site", "site": ["Cl", "4e", 0.4748, 0.4986, 0.156]}, "method": {"name": "DD-RSH-CAM supercell at one k-point, with the atoms held where r²SCAN+rVV10 left them after a search in PBEsol, and corrected for its size", "program": "VASP 6.6.1, with our DFT code for the band gap and the permittivities, and pydefect 0.10.1 for the correction", "known_error": "Four deep acceptors' levels were 0.4 to 1.2 eV deeper than measured."}, "notes": ["Charges from +1 to −1 were calculated, in a supercell of 144 atoms whose images lie 12.0 Å apart. There, at one mean-value k-point, away from Γ, VASP relaxed twelve defect structures with PBEsol, and then, with r²SCAN+rVV10, the best at each charge that the defect held. A relaxation stops, often at its first step in the second functional, once it is predicted to gain under 4 meV more in the first or 8 meV in the second, and that gain is counted. One that runs out of steps may have up to 50 meV left. The size correction (after Kumagai and Oba) uses a static permittivity of 2.4 to 4.3 by axis. Of three sites it is on the one that is lowest at a charge of −1, by 0.12 and 0.28 eV in PBEsol. Its other charges were started only there, and on another site its levels may differ. Of the eight sites that Cl has, only three were calculated.", "The remaining notes are on the crystal's structure and ground state.", "In a crystal of molecules, the gap in r²SCAN+rVV10 was typically 35 to 45% narrower than by G₀W₀ in our tests."], "caution": "Some of these results are doubtful; see the notes after them.", "values": {"stable_charges": null, "transition_levels": null}, "structure": {"cell": {"a": 9.655, "b": 7.086, "c": 19.317, "beta": 111.02}, "sites": [["C", "4e", 0.0334, 0.1245, 0.2373], ["C", "4e", 0.0578, 0.1752, 0.1162], ["C", "4e", 0.0946, 0.6797, 0.4181], ["C", "4e", 0.1075, 0.1294, 0.316], ["C", "4e", 0.1248, 0.1243, 0.1924], ["C", "4e", 0.1238, 0.6185, 0.3006], ["C", "4e", 0.1855, 0.6376, 0.3769], ["C", "4e", 0.2596, 0.1053, 0.3477], ["C", "4e", 0.277, 0.0723, 0.2267], ["C", "4e", 0.3433, 0.0636, 0.3029], ["Cl", "4e", 0.0176, 0.1822, 0.3759], ["Cl", "4e", 0.1608, 0.2435, 0.5662], ["Cl", "4e", 0.1757, 0.7356, 0.5099], ["Cl", "4e", 0.2454, 0.5694, 0.2563], ["Cl", "4e", 0.3487, 0.1178, 0.4417], ["Cl", "4e", 0.3726, 0.6151, 0.4226], ["Cl", "4e", 0.3777, -0.0074, 0.1754], ["Cl", "4e", 0.4748, 0.4986, 0.156]], "relaxed_in": "r²SCAN+rVV10", "starting_structure": "a measured one from the Crystallography Open Database"}, "ground_state": {"method": "r²SCAN+rVV10", "program": "our DFT code", "energy_above_hull_meV_per_atom": 128, "magnetic_order": "none"}, "notes_on_the_results": {"notes": ["VASP then ran DD-RSH-CAM on three of the defect's structures and on the perfect cell, with the atoms held. Those are the states that were stable in r²SCAN or might become so, and the hybrid hasn't tested any other charge. The valence-band top is the perfect cell's highest level, moved by r²SCAN's step from its k-point to the true top, and the gap of 4.1 eV is DD-RSH-CAM's by our DFT code. DD-RSH-CAM's share of exact exchange falls from 100% at short range to 29% at long range, which is the inverse of the crystal's electronic permittivity, and is half way between at 0.4 Å.", "Its levels in DD-RSH-CAM aren't settled, since at a charge of +1 a carrier has a wide orbital, which in so small a cell gains up to 0.4 eV too much by exchange with itself.", "Counting from the valence-band top, the study from r²SCAN+rVV10's energies, in HSE06's gap of 2.9 eV, has (0/−1) at 1.76 eV. That puts (0/−1) 1.15 eV below HSE06's conduction-band bottom.", "These further numbers aren't settled. By DD-RSH-CAM's own states, at +1, 0 and −1, (+1/0) lies 0.20 eV above the valence-band top, and (0/−1) lies 1.54 eV below the conduction-band bottom. The energy of so spread a hole depends on the cell. At its one k-point, the perfect crystal's highest filled level lies 0.00 eV below the valence-band top, and the hole gains up to 0.38 eV by exchange with itself."]}, "run_times": {"this_property": ["Our DFT code, r²SCAN DFPT permittivity and Born charges with their ground state (72 atoms, 12 k-points, further k-points of its own for the field's response): 1.8 min on 16 vCPUs (Intel Xeon).", "Our DFT code, RPA@r²SCAN dielectric matrix at one q-point with its ground state (72 atoms, 2 k-points, 5,146 empty bands, 100 eV screening cutoff): 15 min on 16 vCPUs (Intel Xeon).", "Our DFT code, DD-RSH-CAM single point (72 atoms, 4 k-points): 4.0 min on 32 vCPUs (Intel Xeon).", "Our DFT code, DD-RSH-CAM's screened stand-in single point with band energies (72 atoms, 4 k-points, bands at 3 k-points): 8.7 min on 32 vCPUs (Intel Xeon).", "Our DFT code, r²SCAN single point, 2 runs (72 atoms): 8 s (8 k-points) and 27 s (36 k-points) on 16 vCPUs (Intel Xeon).", "Our DFT code, r²SCAN single point with band energies, 4 runs (72 atoms): from 30 s (18 k-points, bands at 4 k-points) to 74 s (8 k-points, bands at 38 k-points) on 16 vCPUs, summing to 3.6 min.", "Our DFT code, HSE06 single point with band energies (72 atoms, 4 k-points, bands at 3 k-points): 4.3 min on 32 vCPUs (Intel Xeon).", "Our DFT code, r²SCAN DFPT Γ-point phonons, permittivity and Born charges with their ground state (72 atoms, 12 k-points, further k-points of its own for the field's response): 8.0 min on 16 vCPUs (Intel Xeon).", "pydefect, finite-size charge corrections, 13 runs: 2 to 4 s each on 4 vCPUs (AMD EPYC), summing to 36 s.", "Its runs, timed or not, include those on the perfect crystal, and the semilocal search for the defect's structures."]}}